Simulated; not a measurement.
{"formula": "Mg12Ag2Ga5", "space_group": "C2/m", "property": "electric field gradients and quadrupole couplings", "method": {"name": "r²SCAN", "program": "dft", "known_error": "In our tests on 74 crystals, 83 quadrupole couplings of various elements lay typically 10% from the measured ones, and within 25% four times in five, though small ones can be far off."}, "notes": ["The gradients are for atoms at rest. Vzz is the tensor's principal value of largest size. A coupling is the size of eQVzz/h, for the isotope's tabulated quadrupole moment Q (Stone, IAEA, INDC(NDS)-0833, 2021). A site's number counts its element's sites in the structure's order."], "caution": "Some of these results are doubtful; see the notes after them.", "values": {"sites": {"Mg1": {"Vzz_1e21_V_per_m2": -0.63, "asymmetry": 0.13, "isotope": "25Mg", "quadrupole_coupling_size_MHz": 3.04, "highest_NQR_line_MHz": 0.908}, "Mg2": {"Vzz_1e21_V_per_m2": 0.98, "asymmetry": 0.39, "isotope": "25Mg", "quadrupole_coupling_size_MHz": 4.69, "highest_NQR_line_MHz": 1.37}, "Mg3": {"Vzz_1e21_V_per_m2": 0.56, "asymmetry": 0.43, "isotope": "25Mg", "quadrupole_coupling_size_MHz": 2.69, "highest_NQR_line_MHz": 0.781}, "Mg4": {"Vzz_1e21_V_per_m2": -1.33, "asymmetry": 0.82, "isotope": "25Mg", "quadrupole_coupling_size_MHz": 6.38, "highest_NQR_line_MHz": 1.74}, "Ag": {"Vzz_1e21_V_per_m2": -1.7, "asymmetry": 0.06}, "Ga1": {"Vzz_1e21_V_per_m2": -3.87, "asymmetry": 0.56, "Vzz_axis": "at 58° to its shortest bond (to Ga)", "isotope": "69Ga", "quadrupole_coupling_size_MHz": 16.0, "highest_NQR_line_MHz": 8.41}, "Ga2": {"Vzz_1e21_V_per_m2": -1.74, "asymmetry": 0.73, "Vzz_axis": "along b", "isotope": "69Ga", "quadrupole_coupling_size_MHz": 7.21, "highest_NQR_line_MHz": 3.91}, "Ga3": {"Vzz_1e21_V_per_m2": 5.59, "asymmetry": 0.77, "Vzz_axis": "at 83° to its shortest bond (to Ag)", "isotope": "69Ga", "quadrupole_coupling_size_MHz": 23.1, "highest_NQR_line_MHz": 12.7}}}, "structure": {"cell": {"a": 11.6, "b": 9.027, "c": 7.35, "beta": 95.98}, "sites": [["Mg", "4i", 0.1118, 0, 0.1288], ["Mg", "4i", 0.4174, 0, 0.2771], ["Mg", "8j", 0.1123, 0.278, 0.3765], ["Mg", "8j", 0.1414, 0.1722, 0.7776], ["Ag", "4g", 0, 0.3012, 0], ["Ga", "2c", 0, 0, 0.5], ["Ga", "4i", 0.2299, 0, 0.4866], ["Ga", "4i", 0.329, 0, 0.8973]], "relaxed_in": "r²SCAN", "starting_structure": "a calculated one from the Alexandria database"}, "ground_state": {"method": "r²SCAN", "program": "dft", "energy_above_hull_meV_per_atom": 78, "magnetic_order": "none"}, "notes_on_the_results": {"notes": ["By Löwdin's projections, Ga1's p orbital along the axis of Vzz holds 1.18 electrons, and the two across it 1.05 each on average; Ga2's p orbital along the axis of Vzz holds 1.28 electrons, and the two across it 1.06 each on average; Ga3's p orbital along the axis of Vzz holds 0.97 electrons, and the two across it 1.18 each on average. These counts move charge from anions to cations, so they compare only between sites with like neighbours, and to about 0.03 electron. In our tests such counts followed large changes of a gradient, but not always those of about 10%.", "At Mg1, Mg2, Mg3, Mg4 and Ag, a coarser mesh of k-points may change the gradient by up to a quarter, or by 0.04 × 10²¹ V/m² where it is small.", "Where the asymmetry is near 1, Vzz's sign and axis say little."]}, "run_times": {"this_property": ["r²SCAN single point with electric field gradients, 2 runs (19 atoms): 29 s (288 k-points) and 37 s (540 k-points) on 16 vCPUs.", "r²SCAN single point (19 atoms, 294 k-points): 69 s on 16 vCPUs (Intel Xeon).", "Together these used 36 vCPU-minutes."]}}